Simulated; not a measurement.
{"formula": "SrF2", "space_group": "P6_3/mmc", "property": "Seebeck coefficient against doping and temperature", "of": {"carriers": "electrons"}, "method": {"name": "Boltzmann equation at a constant relaxation time, on HSE06's bands with spin–orbit coupling, as our own script fitted them to its levels and r²SCAN's", "program": "The DFT code and BoltzTraP2 26.3.1", "known_error": "In our only tests with gaps over 1 eV in r²SCAN, on three oxides and TiCoSb, whose gaps reach 2.2 eV, it fell short of all 14 measured coefficients, typically by a third."}, "notes": ["BoltzTraP2 interpolated the bands from 84 k-points that symmetry leaves distinct, and misses further points near the edges by about 1 meV.", "Each mass is that of one parabolic band with as many electrons and the same conductivity or Seebeck coefficient.", "The values without an axis are for grains of all orientations side by side.", "While one sign of carrier conducts, the coefficient depends on how the relaxation time changes with energy, and not on its length. The second set of values has scattering in proportion to the density of states, which in doped crystals missed measurements by more, nearly always falling short, and sometimes had the wrong sign.", "The highest power factor is sought among the dopings of 10¹⁷ to 10²¹ per cm³ that give the coefficient the carriers' own sign, and leave the Fermi level within 0.5 eV of the gap.", "Doping only moves the Fermi level in the static crystal's bands, which is crude at 10²¹ per cm³. Phonon drag and polarons are left out, and whether the crystal can be so doped or so heated isn't calculated.", "The remaining notes are on the crystal's structure and ground state.", "A real form can lie above another if it is made at high pressure or temperature. DFT can also misrank two forms, as r²SCAN puts rutile above anatase, and hcp Co above bcc.", "The gap of a halide in r²SCAN is typically 25 to 35% too narrow, by our tests."], "caution": "Some of these results are doubtful; see the notes after them.", "structure": {"cell": {"a": 4.125, "c": 5.694}, "sites": [["Sr", "2c", "1/3", "2/3", 0.25], ["F", "2a", 0, 0, 0], ["F", "2d", "1/3", "2/3", 0.75]], "relaxed_in": "r²SCAN", "starting_structure": "a calculated one from the Materials Project"}, "values": {"net_doping_per_cm3": [1e+18, 1e+19, 1e+20, 1e+21], "seebeck_coefficient_microvolt_per_K": {"300 K": [-408, -217, -71, null], "600 K": [-498, -303, -128, null], "900 K": [-552, -355, -171, null]}, "seebeck_coefficient_with_scattering_by_density_of_states_microvolt_per_K": {"300 K": [-358, -173, -46, null], "600 K": [-449, -256, -91, null], "900 K": [-502, -306, -127, null]}, "seebeck_coefficient_by_axis_microvolt_per_K": {"a": {"300 K": [-408, -216, -70, null], "600 K": [-497, -302, -127, null], "900 K": [-551, -354, -169, null]}, "c": {"300 K": [-408, -217, -72, null], "600 K": [-499, -304, -129, null], "900 K": [-554, -357, -172, null]}}, "conductivity_over_relaxation_time_1e18_per_ohm_m_s": {"300 K": [0.057, 0.56, 5.4, null], "600 K": [0.055, 0.55, 5.4, null], "900 K": [0.054, 0.54, 5.3, null]}, "conductivity_over_relaxation_time_by_axis_1e18_per_ohm_m_s": {"a": {"300 K": [0.044, 0.43, 4.2, null], "600 K": [0.042, 0.42, 4.1, null], "900 K": [0.041, 0.41, 4.0, null]}, "c": {"300 K": [0.083, 0.82, 8.0, null], "600 K": [0.081, 0.81, 7.9, null], "900 K": [0.08, 0.8, 7.8, null]}}, "fermi_level_above_the_conduction_band_bottom_eV": {"300 K": [-0.06, 0.01, 0.15, null], "600 K": [-0.17, -0.04, 0.13, null], "900 K": [-0.3, -0.12, 0.1, null]}, "conductivity_mass_in_electron_masses": {"300 K": [0.5, 0.5, 0.52, null], "600 K": [0.51, 0.51, 0.52, null], "900 K": [0.52, 0.52, 0.53, null]}, "seebeck_mass_in_electron_masses": {"300 K": [0.51, 0.51, 0.52, null], "600 K": [0.52, 0.52, 0.53, null], "900 K": [0.53, 0.53, 0.53, null]}, "highest_power_factor_over_relaxation_time_1e10_W_per_m_K2_s": {"300 K": 3.1, "600 K": 8.8, "900 K": 16}, "doping_at_that_power_factor_per_cm3": {"300 K": 3e+19, "600 K": 1e+20, "900 K": 2e+20}, "seebeck_coefficient_at_that_power_factor_microvolt_per_K": {"300 K": -128, "600 K": -130, "900 K": -132}, "gap_of_these_bands_eV": 8.29}, "ground_state": {"method": "r²SCAN", "program": "dft", "energy_above_hull_meV_per_atom": 139, "magnetic_order": "none"}, "notes_on_the_results": {"notes": ["The bands are r²SCAN's, corrected by a fit to HSE06's own levels at 61 k-points. Near the edges the fit misses a point that is left out of it by about 2 meV, on average.", "The bands have a gap of 8.29 eV, against a gap of 7.03 eV in r²SCAN with spin–orbit coupling.", "Within 0.3 eV of their bottom, the conduction bands have minima at Γ (one valley).", "A null Seebeck coefficient at one doping is where the Fermi level would lie over 0.5 eV beyond the gap, which wasn't calculated.", "The remaining notes are on the crystal's structure and ground state.", "The crystal lies 139 meV per atom above another structure of this formula, a measured one (COD 9009043) in space group Fm-3m."]}, "run_times": {"this_property": ["r²SCAN+SOC single point with band energies, 4 runs (6 atoms, 144 k-points): from 10 s (bands at 15 k-points) to 20 s (bands at 51 k-points) on 4 vCPUs (Intel Xeon), summing to 59 s.", "Gaussian-process model of a hybrid's correction to the bands, 3 runs: 2 s each on 4 vCPUs (AMD EPYC), summing to 6 s.", "HSE06+SOC single point with band energies, 2 runs (6 atoms, 100 k-points, light settings): 33 s (bands at 20 k-points) and 34 s (bands at 26 k-points) on 16 vCPUs (AMD EPYC).", "BoltzTraP2, band interpolation and Boltzmann transport (6 atoms, 7 bands, 84 irreducible k-points): 9 s on 4 vCPUs (AMD EPYC).", "BoltzTraP2, band interpolation and search for valleys (6 atoms, 7 bands, 84 irreducible k-points): 4 s on 4 vCPUs (AMD EPYC).", "Together these used 23 vCPU-minutes."]}}